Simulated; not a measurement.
{"formula": "Li2CoP2O7", "space_group": "C2/c", "property": "orbital make-up of the electronic states", "method": {"name": "r²SCAN+U (U = 2.3 eV on Co), with Löwdin's projections of the states", "program": "our DFT code", "known_error": "In our tests on eleven compounds of Cr to Ni, VASP's U, which acts on other orbitals than our DFT code's, gave the d states 1 to 9 points more of the valence edge, in one made the lowest empty state another band's, and moved the d states' centre up by up to 0.4 eV and the anion's p down by up to 0.6 in the five where those were compared, while another choice of orbitals often changes a share by 10 to 60% of itself."}, "notes": ["Our DFT code projects the states on free atoms' orbitals, made orthogonal by Löwdin's method, and our own script averages over energy, so counts and shares are approximate.", "A shell's centre is the mean energy of the middle 80% of its filled states, over all its element's atoms, and its marks are the means around their 10% and 90% points. Its count includes its share of the bonds, so a formally empty shell has one too.", "What a shell has below the lowest energy that is counted, as in the 2s bands of N, O and F, is left out, so its count can be short.", "Energies are from the valence-band top, and states are counted down to −12 eV. A shell may have gaps between its marks, so its centre is a mean and needn't be a level. Weight in a distant band can pull a mark far out, and the centre too.", "The U lowers the filled states of the shell that it acts on and raises the empty ones, so these figures depend on its size.", "The shares of the highest filled and the lowest empty state are means over any states that are degenerate with them. Those within 0.3 eV can differ, since a flatter band nearby can outweigh that state.", "The rest of the states lies in shells that aren't named, such as most elements' outer s, or in no orbital, as between the atoms. Most metals' empty p shells aren't projected on, so their neighbours' counts and shares take in part of that weight.", "The remaining notes are on the crystal's structure and ground state.", "In our tests on oxides, the gap in r²SCAN with a U missed measured ones by 0.5 eV on average, and was about as often too wide as too narrow.", "r²SCAN+U can choose the wrong magnetic order, or give one to a crystal that really has none."], "caution": "The crystal's structure or ground state is in some doubt; see the notes after the results.", "structure": {"cell": {"a": 15.334, "b": 4.902, "c": 8.765, "beta": 114.58}, "sites": [["Li", "8f", 0.1894, 0.1417, 0.0509], ["Co", "4a", 0, 0, 0], ["P", "8f", 0.1025, 0.3686, 0.313], ["O", "4e", 0, 0.5279, 0.25], ["O", "8f", 0.1004, 0.1525, 0.4373], ["O", "8f", 0.1044, 0.2339, 0.1569], ["O", "8f", 0.1783, 0.4189, 0.8872]], "relaxed_in": "r²SCAN+U (U = 2.3 eV on Co)", "starting_structure": "a calculated one from the Materials Project"}, "values": {"filled_shells": {"Co 3d": {"electrons_per_atom": 7.1, "centre_eV": -2.65, "lower_mark_eV": -5.3, "upper_mark_eV": -0.4}, "P 3p": {"electrons_per_atom": 1.1, "centre_eV": -5.64, "lower_mark_eV": -8.7, "upper_mark_eV": -2.7}, "O 2p": {"electrons_per_atom": 5.1, "centre_eV": -3.35, "lower_mark_eV": -7.0, "upper_mark_eV": -1.1}}, "shares_within_0.3_eV_of_the_valence_band_top_percent": {"O 2p": 62, "Co 3d": 33, "P 3p": 1, "the rest": 4}, "shares_within_0.3_eV_of_the_conduction_band_bottom_percent": {"Co 3d": 93, "O 2p": 4, "the rest": 2}, "shares_of_the_highest_filled_state_percent": {"O 2p": 65, "Co 3d": 30, "P 3p": 1, "the rest": 4}, "shares_of_the_lowest_empty_state_percent": {"Co 3d": 91, "O 2p": 4, "P 3p": 1, "the rest": 5}}, "ground_state": {"method": "r²SCAN+U", "program": "our DFT code", "energy_above_hull_meV_per_atom": 25, "magnetic_order": "antiferromagnetic"}, "notes_on_the_results": {"notes": ["The remaining notes are on the crystal's structure and ground state.", "Another structure of this formula, one from the Materials Project in space group P2_1, lies 16 meV per atom below the crystal.", "The electrons with a U may settle in several states, and this is the lowest that a search found in this cell."]}, "run_times": {"this_property": ["Our DFT code, r²SCAN+U single point with density of states (24 atoms, 144 k-points, 1,008-point k-mesh for the density of states, spin-polarised): 6.0 min on 16 vCPUs (Intel Xeon)."]}}